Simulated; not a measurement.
{"formula": "Sr3Te2Se", "space_group": "Immm", "property": "phonon spectrum", "method": {"name": "harmonic phonons by finite displacements in r²SCAN+rVV10", "program": "The DFT code for the forces and phonopy 4.13 for the interpolation, with our own scripts for the force constants and sums", "known_error": "In our tests of r²SCAN on insulators without moments, the highest optical frequency at Γ, without any longitudinal shift, was typically 1.3% from the measured one (91 crystals) and the entropy at 298 K 1.2% (62), with nine in ten within about 6 and 4%, but one soft polar mode was 30% too low."}, "notes": ["The force constants are from frozen waves at 5 distinct wavevectors, on a superlattice that is at least 9 Å across.", "The LO–TO splitting is from Born charges and ε∞ found by perturbation theory with r²SCAN.", "The optical frequencies at Γ are without the shift of the longitudinal modes.", "On a superlattice under 10 Å across the displacements may be off by 5% or more, since it has few of the long waves on which they rest.", "The sums over the modes are given whether or not the crystal survives to each temperature, and leave out anharmonicity and thermal expansion.", "An instability between the calculated wavevectors could be missed, as could a weak one to a uniform strain.", "The Debye temperature is that of a Debye spectrum with the same mean frequency, and can lie far from the usual one, which rests on the sound waves.", "The dispersion's lines are in the reciprocal axes of the conventional cell, and run from Γ up to the wave that doubles the primitive cell. A point with * is interpolated, which is least sure for the lowest branches, and can make a real mode imaginary. At ζ = 0 the longitudinal modes have their shift for that direction. On a superlattice under 10 Å across, a low mode with * can be off by half or more, as one was in our test of HfVGe.", "Wavevectors q are in the reciprocal axes of the conventional cell.", "The values leave out spin–orbit coupling.", "The remaining notes are on the crystal's structure and ground state.", "The gap in r²SCAN+rVV10 is typically 20 to 30% too narrow, by our tests.", "With spin–orbit coupling a gap in r²SCAN+rVV10 is usually too narrow, so it needn't be nearer the real one than the gap without."], "values": {"has_imaginary_modes": false, "highest_frequency_cm-1": 182, "optical_frequencies_at_gamma_cm-1": [67, 75, 80, 86, 101, 102, 106, 107, 122, 130, 132, 133, 138, 141, 144], "highest_longitudinal_frequency_at_gamma_cm-1": 182, "frequencies_at_zone_boundary_cm-1": {"q = (0, 0, 1)": [43, 44, 54, 54, 65, 68, 84, 84, 87, 102, 106, 126, 132, 132, 140, 144, 156, 173], "q = (0, 1/2, 1/2)": [50, 55, 56, 63, 85, 93, 95, 96, 101, 103, 116, 118, 128, 128, 129, 150, 158, 160], "q = (1/2, 0, 1/2)": [52, 55, 57, 67, 77, 79, 93, 94, 100, 109, 114, 128, 132, 132, 138, 141, 142, 148], "q = (1/2, 1/2, 0)": [69, 70, 83, 83, 87, 96, 96, 100, 104, 105, 115, 121, 124, 133, 134, 136, 138, 159]}, "dispersion_cm-1": {"(ζ, 0, 0)": {"ζ = 0": [0, 0, 0, 67, 75, 80, 87, 101, 102, 106, 107, 122, 132, 133, 138, 141, 144, 181], "ζ = 1/4*": [37, 52, 62, 67, 74, 74, 82, 95, 100, 101, 110, 118, 128, 138, 138, 141, 143, 173], "ζ = 1/2*": [53, 55, 61, 67, 68, 88, 92, 95, 99, 104, 113, 130, 130, 134, 136, 141, 142, 150], "ζ = 3/4*": [46, 47, 49, 53, 73, 79, 88, 101, 107, 109, 117, 125, 132, 135, 139, 140, 144, 147], "ζ = 1": [43, 44, 54, 54, 65, 68, 84, 84, 87, 102, 106, 126, 132, 132, 140, 144, 156, 173]}, "(0, ζ, 0)": {"ζ = 0": [0, 0, 0, 67, 75, 82, 86, 101, 106, 107, 115, 121, 130, 132, 133, 138, 144, 180], "ζ = 1/4*": [24, 24, 54, 74, 84, 84, 85, 95, 102, 107, 114, 122, 131, 132, 134, 141, 149, 171], "ζ = 1/2*": [42, 42, 71, 76, 77, 89, 90, 102, 106, 107, 107, 119, 123, 132, 134, 143, 157, 162], "ζ = 3/4*": [51, 52, 59, 65, 67, 71, 90, 93, 94, 106, 108, 125, 129, 132, 134, 134, 161, 173], "ζ = 1": [43, 44, 54, 54, 65, 68, 84, 84, 87, 102, 106, 126, 132, 132, 140, 144, 156, 173]}, "(0, 0, ζ)": {"ζ = 0": [0, 0, 0, 67, 75, 80, 86, 101, 102, 106, 110, 121, 130, 133, 137, 141, 144, 182], "ζ = 1/4*": [10, 17, 23, 65, 70, 80, 89, 91, 102, 102, 116, 124, 130, 134, 136, 141, 144, 181], "ζ = 1/2*": [21, 34, 45, 61, 62, 73, 82, 93, 99, 102, 113, 128, 129, 135, 141, 143, 144, 179], "ζ = 3/4*": [33, 50, 53, 57, 59, 67, 81, 83, 101, 102, 104, 127, 131, 133, 140, 144, 152, 175], "ζ = 1": [43, 44, 54, 54, 65, 68, 84, 84, 87, 102, 106, 126, 132, 132, 140, 144, 156, 173]}}, "density_of_states": {"bin_width_cm-1": 10, "percent_of_modes": [0, 0, 0, 1, 2, 6, 8, 9, 9, 9, 11, 6, 10, 15, 7, 4, 2, 1, 0]}, "mean_frequency_cm-1": 104, "mean_frequency_by_element_cm-1": {"Sr": 109, "Te": 94, "Se": 110}, "debye_temperature_of_the_mean_frequency_K": 200, "widest_gap_cm-1": 0, "zero_point_energy_meV_per_atom": 19.4, "vibrational_free_energy_meV_per_atom": {"50 K": 18, "100 K": 12, "200 K": -17, "298 K": -57, "600 K": -224, "1000 K": -506}, "vibrational_entropy_J_per_K_mol_atoms": {"50 K": 6.9, "100 K": 18.7, "200 K": 34.2, "298 K": 43.9, "600 K": 61.1, "1000 K": 73.8}, "isochoric_heat_capacity_J_per_K_mol_atoms": {"50 K": 12.7, "100 K": 20.5, "200 K": 23.7, "298 K": 24.4, "600 K": 24.8, "1000 K": 24.9}, "isochoric_specific_heat_at_298_K_J_per_g_K": 0.245, "mean_on_site_force_constant_N_per_m": {"Sr": 67, "Te": 74, "Se": 60}, "rms_displacement_along_one_axis_at_298_K_Å": {"Sr": 0.106, "Te": 0.101, "Se": 0.104}, "rms_displacement_along_one_axis_at_0_K_Å": {"Sr": 0.045, "Te": 0.04, "Se": 0.046}, "rms_displacement_by_axis_at_298_K_Å": {"Sr": {"a": 0.104, "b": 0.109, "c": 0.105}, "Te": {"a": 0.102, "b": 0.099, "c": 0.101}, "Se": {"a": 0.099, "b": 0.112, "c": 0.102}}}, "structure": {"cell": {"a": 4.601, "b": 6.546, "c": 13.867}, "sites": [["Sr", "2a", 0, 0, 0], ["Sr", "4i", 0, 0, 0.3438], ["Te", "4j", 0.5, 0, 0.1691], ["Se", "2d", 0.5, 0, 0.5]], "relaxed_in": "r²SCAN+rVV10", "starting_structure": "a calculated one from the Alexandria database"}, "ground_state": {"method": "r²SCAN+rVV10", "program": "dft", "energy_above_hull_meV_per_atom": 20, "magnetic_order": "none"}, "notes_on_the_results": {"notes": ["The zone's boundary is listed only where a wave doubles the cell. The softest mode there has 62% of its kinetic energy on Te and 38% on Sr, and moves the atoms mostly along b.", "The spectrum has no gap wider than 6 cm⁻¹."]}, "run_times": {"this_property": ["r²SCAN+rVV10 single point, 9 runs (6 atoms, 128 k-points): 16 to 39 s each on 4 vCPUs (Intel Xeon), summing to 4.9 min.", "r²SCAN+rVV10 single point, 23 runs (12 atoms, 64 k-points): 8 to 31 s each on 16 vCPUs, summing to 7.1 min.", "r²SCAN DFPT permittivity and Born charges with their ground state (6 atoms, 64 k-points, further k-points of its own for the field's response): 88 s on 4 vCPUs (Intel Xeon).", "phonopy, phonon spectrum and thermal properties from given force constants (6 atoms): 3 s on 4 vCPUs (AMD EPYC).", "phonopy, phonon density of states from given force constants (6 atoms): 2 s on 4 vCPUs (AMD EPYC).", "phonopy, phonon dispersion from given force constants (6 atoms): 1 s on 4 vCPUs (AMD EPYC).", "Together these used 2.3 vCPU-hours."]}}